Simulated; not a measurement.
{"material": "amorphous SiO₂/largely crystalline HfO₂ with an oxide layer of 75% Dy and 25% Al", "family": "dipole layers between amorphous silica and largely crystalline hafnia", "design": {"dopant": "Dy", "codopant": "Al", "share": 25}, "added_cations_1e14_per_cm2": {"Al": 1.81, "Dy": 5.44}, "method": "Learned potentials made this structure. NEP89 quenched the two films, and PET-MAD relaxed them, and then, with every mass set to 25 u, melted the middle of the stack at 5000 K, held it at 3200 K for 4.5 ps, cooled it to 1400 K in 9 ps and then to 100 K, and relaxed it. r²SCAN in our DFT code at 500 eV (PAW, Γ point, dipole correction) then relaxed it for up to 12 steps, towards 0.12 eV/Å. Atoms tagged 0 stayed where the potentials put them, and those tagged 2 moved as one body. The undoped stacks' and crystalline oxides' values were calculated beforehand in our DFT code, with the same PAW files. A threshold shift is the vacuum step of a blank, which is the same stack with a layer of HfO₂, less this stack's. The learned potential is poor for open 4f shells, so it melted Y in place of Dy, and only the DFT relaxation tells the two apart. There Dy is trivalent, with its 4f electrons held in the core, so their levels are left out of the gap.", "check_against_measurements": "This method missed its check: for six elements, differences between mean shifts were 0.32 V off, where 0.25 was allowed and predicting no change gives 0.44. That supports a large change's direction, and not its size. The other quantities are unchecked. Measured with Al alone, in other stacks: +40 mV for each 10¹⁴/cm² (Suarez-Segovia et al., IEEE Electron Device Letters), and +0.12 V for 0.56 nm of its oxide (Zheng et al., IEEE Transactions on Electron Devices, 2022). Measured with Dy alone, in other stacks: about −0.25 V from a 1 nm cap, of which an unknown share reached the interface (Van Elshocht et al., Journal of Vacuum Science and Technology B 27, 209, 2009).", "limits": "There is no silicon channel, gate metal or fixed charge, and the layer was put at the interface by hand. The potentials have no explicit long-range electrostatics. PET-MAD's energies favour large dipoles more than r²SCAN's do, so it probably exaggerates differences between layers. The slab's free faces can set its gap. The melt's height is fixed by an assumed volume for each oxide, which the added thickness mostly repeats.", "note": "This is one small glass. Its step scatters from glass to glass by 0.6 to 1.2 V, depending on the layer, so only the mean of many is a prediction. A state's shares are as our DFT code divides it among the atoms, and another division would give other shares.", "caution": "Some of these results are doubtful; see the notes after them.", "zero_of_the_shifts": "The blank only adds HfO₂ to HfO₂, which should shift nothing, yet its vacuum step lies 0.26 ± 0.05 V from that of the stack with no layer, for an unknown cause. So the zero of these shifts is unsure by about that much, and those from the blank were mostly more negative than the measured ones.", "threshold_shift_of_all_cells_V": {"mean": -0.287, "standard_error": 0.082, "cells": 128, "mean_from_the_stack_with_no_layer": -0.023}, "r2SCAN": {"vacuum_step_hafnia_less_silica_eV": -0.609, "slab_gap_eV": 3.969, "highest_filled_state_shares": {"O": 0.95, "Si": 0.0, "Hf": 0.05, "Dy": 0.0, "Al": 0.0}, "lowest_empty_state_shares": {"O": 0.58, "Si": 0.02, "Hf": 0.23, "Dy": 0.16, "Al": 0.01}, "threshold_shift_V": -0.341, "largest_force_left_eV_per_angstrom": 0.115, "dopants": {"Al": {"effective_coordination_number": 3.94, "oxygen_bond_angstrom": 1.751, "share_of_its_oxygens_on_Si": 0.75, "share_of_its_oxygens_on_Hf": 0.38}, "Dy": {"effective_coordination_number": 5.13, "oxygen_bond_angstrom": 2.247, "share_of_its_oxygens_on_Si": 0.43, "share_of_its_oxygens_on_Hf": 0.68}}, "Si_O_Si_bridges": 41, "oxygens_on_one_Si": 14, "O_O_bonds": 0}, "structure_from_the_learned_potentials": {"cell_angstrom": [10.5, 10.5, 29.0], "elements": "O O O O Si O O Si O O O Si O O Si O O Si O O O O O O O O O O Si O Si O Si O O Si O Si O O O O Si O Si O O Si O O Si Si Si O O Si O O O O O Si Si O Si Si O Si Si Si O O O O O O O O O O Hf Hf Hf Hf Hf O Hf O O Hf Hf O O O O O O O O Hf O O O Hf Hf O Hf O O Hf Hf O Hf O O Hf O O O O O O Hf O O Hf Hf Hf O O Hf Hf Hf O Hf O O O O O O O O O O O O O O O Dy Al O Dy O O Al O Dy Dy Dy O Dy O", "tags": "01000010101100001000110010110110011101110110101010101000111111100011011021212121222121112212122222112212122111122221211112211211211122221111122111111111111111111111", "positions_angstrom": [[1.927, 1.31, 7.734], [7.059, 6.205, 17.467], [3.949, 4.829, 5.963], [0.362, 1.265, 5.613], [1.901, 1.433, 6.101], [4.692, 8.739, 5.479], [3.873, 7.433, 12.505], [2.369, 4.428, 6.093], [9.132, 1.609, 11.348], [0.579, 6.617, 7.537], [0.982, 6.211, 11.969], [7.25, 6.62, 13.811], [9.398, 4.539, 7.314], [5.057, 4.369, 8.164], [8.849, 8.543, 6.159], [2.846, 0.21, 5.587], [0.998, 9.524, 12.184], [0.757, 1.27, 8.85], [10.086, 7.746, 5.437], [2.122, 8.178, 5.958], [7.919, 2.272, 14.716], [8.889, 5.865, 11.439], [7.41, 8.107, 5.526], [7.438, 3.297, 8.539], [5.642, 3.271, 10.569], [5.612, 6.641, 6.772], [4.875, 8.056, 9.819], [2.464, 8.362, 10.424], [5.364, 5.053, 6.733], [10.31, 3.876, 12.007], [4.788, 3.196, 11.979], [6.166, 9.104, 7.597], [8.04, 3.655, 7.062], [3.535, 4.166, 12.068], [0.107, 5.091, 9.641], [8.896, 8.577, 9.322], [9.86, 1.13, 8.046], [8.269, 0.241, 11.261], [4.301, 1.63, 11.8], [0.76, 2.403, 10.022], [2.357, 2.89, 5.539], [8.514, 10.096, 9.786], [7.497, 6.425, 10.897], [6.804, 4.389, 6.252], [0.056, 2.355, 11.484], [1.598, 4.3, 7.548], [4.534, 9.658, 11.821], [5.981, 8.136, 6.289], [5.788, 0.586, 14.84], [1.528, 5.65, 5.338], [5.174, 0.489, 11.075], [9.491, 1.085, 6.459], [6.199, 4.061, 9.301], [8.904, 10.156, 6.007], [3.611, 9.394, 7.785], [0.962, 7.053, 6.02], [7.743, 5.155, 14.359], [10.32, 8.21, 10.029], [7.724, 7.755, 10.051], [1.039, 10.426, 9.695], [6.734, 5.457, 9.892], [7.243, 0.941, 15.474], [3.903, 8.265, 11.132], [8.875, 8.168, 7.733], [4.966, 9.235, 8.676], [0.256, 5.11, 8.052], [6.688, 6.696, 12.293], [10.396, 5.351, 11.226], [3.306, 9.262, 6.185], [1.047, 9.111, 10.626], [5.074, 0.153, 9.498], [8.444, 2.309, 6.239], [2.538, 6.49, 23.6], [2.666, 3.005, 16.09], [2.534, 1.241, 23.603], [4.053, 0.524, 17.747], [6.036, 8.93, 23.658], [9.641, 1.399, 17.883], [4.283, 1.28, 21.648], [0.091, 9.141, 14.824], [9.536, 5.119, 22.128], [4.286, 2.534, 23.232], [0.787, 7.782, 23.23], [9.934, 3.625, 18.333], [7.785, 7.783, 23.23], [0.194, 1.073, 15.385], [0.781, 6.41, 19.544], [9.464, 0.219, 20.072], [7.785, 1.283, 21.648], [0.786, 2.532, 23.231], [0.746, 0.856, 19.406], [2.536, 8.931, 23.662], [3.035, 0.048, 14.512], [0.787, 4.004, 21.842], [0.782, 1.282, 21.646], [2.536, 3.682, 23.66], [9.534, 6.487, 23.6], [7.783, 6.532, 21.646], [3.978, 8.373, 15.989], [1.243, 0.072, 13.865], [6.034, 6.489, 23.6], [9.536, 3.678, 23.654], [6.129, 7.344, 14.744], [2.538, 10.369, 22.133], [2.426, 4.838, 16.472], [6.036, 1.24, 23.603], [6.036, 5.119, 22.129], [9.44, 4.035, 16.419], [2.498, 5.233, 20.056], [8.184, 7.764, 18.398], [4.373, 1.295, 19.548], [7.785, 9.256, 21.842], [6.036, 10.369, 22.133], [9.536, 8.927, 23.654], [6.036, 3.681, 23.657], [7.857, 0.997, 19.015], [4.284, 6.53, 21.643], [0.788, 5.455, 17.641], [6.059, 0.335, 19.878], [6.943, 1.281, 17.028], [4.971, 7.793, 18.321], [4.286, 4.004, 21.843], [4.285, 7.781, 23.23], [8.224, 10.147, 15.242], [5.711, 3.386, 13.294], [7.786, 2.534, 23.231], [9.879, 10.086, 16.704], [6.354, 4.266, 18.207], [4.286, 9.254, 21.844], [2.625, 0.182, 19.953], [5.079, 6.786, 16.472], [4.098, 6.389, 19.553], [9.537, 10.369, 22.131], [0.79, 9.255, 21.844], [2.536, 5.118, 22.13], [7.785, 4.005, 21.841], [7.906, 3.136, 18.844], [8.65, 7.414, 14.065], [5.828, 5.261, 19.887], [9.702, 7.642, 19.532], [0.998, 9.968, 17.838], [9.536, 1.237, 23.603], [0.785, 6.53, 21.646], [1.093, 2.708, 18.939], [8.121, 9.695, 18.04], [5.948, 3.839, 16.157], [4.112, 5.385, 17.71], [6.719, 0.638, 11.481], [9.422, 7.887, 16.867], [1.024, 5.039, 14.859], [9.743, 6.086, 15.696], [9.022, 9.108, 13.995], [0.794, 1.797, 12.833], [4.68, 9.24, 14.125], [2.4, 7.611, 19.178], [8.665, 9.769, 12.47], [6.786, 3.684, 14.608], [4.938, 2.872, 18.531], [2.662, 5.706, 13.174], [4.536, 1.966, 16.259], [3.09, 9.147, 17.834], [3.65, 5.834, 15.238], [10.216, 2.976, 14.647], [9.812, 4.936, 19.846]]}, "structure_after_r2SCAN": {"cell_angstrom": [10.5, 10.5, 29.0], "elements": "O O O O Si O O Si O O O Si O O Si O O Si O O O O O O O O O O Si O Si O Si O O Si O Si O O O O Si O Si O O Si O O Si Si Si O O Si O O O O O Si Si O Si Si O Si Si Si O O O O O O O O O O Hf Hf Hf Hf Hf O Hf O O Hf Hf O O O O O O O O Hf O O O Hf Hf O Hf O O Hf Hf O Hf O O Hf O O O O O O Hf O O Hf Hf Hf O O Hf Hf Hf O Hf O O O O O O O O O O O O O O O Dy Al O Dy O O Al O Dy Dy Dy O Dy O", "tags": "01000010101100001000110010110110011101110110101010101000111111100011011021212121222121112212122222112212122111122221211112211211211122221111122111111111111111111111", "positions_angstrom": [[1.927, 1.31, 7.734], [6.812, 5.905, 17.236], [3.949, 4.829, 5.963], [0.362, 1.265, 5.613], [1.901, 1.433, 6.101], [4.692, 8.739, 5.479], [3.74, 7.306, 12.37], [2.369, 4.428, 6.093], [9.039, 1.633, 11.226], [0.579, 6.617, 7.537], [0.794, 6.242, 11.954], [7.096, 6.51, 13.688], [9.398, 4.539, 7.314], [5.057, 4.369, 8.164], [8.849, 8.543, 6.159], [2.846, 0.21, 5.587], [1.11, 9.397, 12.155], [0.757, 1.27, 8.85], [10.086, 7.746, 5.437], [2.122, 8.178, 5.958], [7.699, 2.097, 14.44], [8.742, 5.736, 11.375], [7.41, 8.107, 5.526], [7.438, 3.297, 8.539], [5.603, 3.169, 10.483], [5.612, 6.641, 6.772], [4.857, 8.011, 9.763], [2.413, 8.292, 10.257], [5.364, 5.053, 6.733], [10.257, 3.824, 11.967], [4.63, 3.126, 11.805], [6.166, 9.104, 7.597], [8.04, 3.655, 7.062], [3.355, 4.067, 11.766], [0.071, 5.086, 9.631], [8.84, 8.59, 9.303], [9.86, 1.13, 8.046], [8.212, 0.236, 11.166], [4.188, 1.547, 11.704], [0.74, 2.44, 9.966], [2.357, 2.89, 5.539], [8.39, 10.109, 9.676], [7.399, 6.398, 10.827], [6.804, 4.389, 6.252], [-0.003, 2.317, 11.394], [1.598, 4.3, 7.548], [4.423, 9.564, 11.755], [5.981, 8.136, 6.289], [5.619, 0.357, 14.516], [1.528, 5.65, 5.338], [5.122, 0.406, 11.083], [9.491, 1.085, 6.459], [6.178, 4.02, 9.275], [8.904, 10.156, 6.007], [3.611, 9.394, 7.785], [0.962, 7.053, 6.02], [7.555, 5.023, 14.2], [10.26, 8.246, 10.01], [7.689, 7.738, 10.027], [1.013, 10.455, 9.745], [6.63, 5.452, 9.824], [7.053, 0.739, 15.176], [3.82, 8.177, 11.025], [8.875, 8.168, 7.733], [4.966, 9.235, 8.676], [0.256, 5.11, 8.052], [6.531, 6.66, 12.178], [10.277, 5.313, 11.203], [3.306, 9.262, 6.185], [1.034, 9.075, 10.586], [5.087, 0.132, 9.494], [8.444, 2.309, 6.239], [2.265, 6.143, 23.286], [2.43, 2.699, 15.856], [2.261, 0.893, 23.288], [3.891, 0.151, 17.449], [5.763, 8.583, 23.344], [9.369, 1.13, 17.631], [4.01, 0.933, 21.334], [-0.013, 8.983, 14.655], [9.264, 4.772, 21.814], [4.013, 2.186, 22.918], [0.514, 7.435, 22.916], [9.651, 3.316, 18.057], [7.512, 7.436, 22.916], [-0.053, 0.927, 15.189], [0.52, 6.121, 19.243], [9.209, -0.094, 19.764], [7.512, 0.936, 21.333], [0.514, 2.185, 22.917], [0.496, 0.579, 19.135], [2.264, 8.583, 23.348], [2.93, -0.049, 14.571], [0.515, 3.657, 21.528], [0.509, 0.934, 21.332], [2.264, 3.334, 23.346], [9.262, 6.14, 23.286], [7.51, 6.185, 21.331], [3.63, 7.977, 15.703], [1.155, -0.019, 13.824], [5.762, 6.142, 23.286], [9.264, 3.331, 23.339], [5.974, 7.208, 14.63], [2.266, 10.022, 21.819], [2.213, 4.527, 16.221], [5.763, 0.893, 23.288], [5.763, 4.772, 21.815], [9.179, 3.818, 16.163], [2.224, 4.92, 19.737], [7.924, 7.489, 18.104], [4.123, 0.949, 19.24], [7.513, 8.908, 21.528], [5.763, 10.022, 21.818], [9.264, 8.58, 23.339], [5.764, 3.334, 23.343], [7.586, 0.7, 18.78], [4.011, 6.183, 21.329], [0.559, 5.231, 17.328], [5.8, -0.01, 19.588], [6.724, 1.032, 16.728], [4.701, 7.495, 18.04], [4.013, 3.656, 21.529], [4.013, 7.434, 22.916], [8.057, 9.962, 14.951], [5.491, 3.375, 13.134], [7.514, 2.186, 22.917], [9.611, 9.858, 16.49], [6.102, 3.95, 17.965], [4.013, 8.906, 21.529], [2.366, -0.138, 19.633], [4.845, 6.469, 16.245], [3.816, 6.085, 19.271], [9.265, 10.021, 21.816], [0.517, 8.908, 21.53], [2.264, 4.771, 21.816], [7.513, 3.658, 21.527], [7.652, 2.828, 18.604], [8.512, 7.278, 13.862], [5.544, 4.938, 19.614], [9.424, 7.335, 19.248], [0.749, 9.71, 17.565], [9.264, 0.889, 23.289], [0.512, 6.182, 21.332], [0.829, 2.428, 18.654], [7.852, 9.427, 17.767], [5.711, 3.593, 15.932], [3.874, 5.065, 17.458], [6.662, 0.54, 11.524], [9.179, 7.654, 16.598], [0.845, 4.782, 14.618], [9.6, 5.861, 15.47], [8.96, 8.949, 13.768], [0.718, 1.664, 12.695], [4.477, 9.005, 14.007], [2.136, 7.324, 18.914], [8.776, 9.726, 12.269], [6.595, 3.538, 14.43], [4.704, 2.53, 18.254], [2.524, 5.543, 12.994], [4.297, 1.62, 15.966], [2.796, 8.841, 17.526], [3.494, 5.464, 14.987], [9.966, 2.806, 14.396], [9.56, 4.627, 19.546]]}, "notes_on_the_results": {"known_limit": "Where our DFT code holds a lanthanide's 4f shell in the core, it uses pslibrary's PAW files with an added f projector. That projector was set by agreement with VASP, so a repeat in VASP isn't wholly independent. "}, "run_times": ["melt and quench of 2 cells with the learned potential PET-MAD, 64 runs (164 atoms): 2,226 to 5,604 s each on 4 vCPUs (AMD EPYC, Intel Xeon).", "r²SCAN relaxation in our DFT code, 128 runs (164 atoms): 126 to 999 s each on 16 vCPUs (AMD EPYC, Intel Xeon).", "HSE06 single point in our DFT code, 4 runs (164 atoms): 630 to 1,630 s each on 16 vCPUs (AMD EPYC, Intel Xeon)."]}